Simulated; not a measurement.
{"formula": "Cs2IrI2Cl4", "space_group": "I4/mmm", "property": "magnetic ground state among collinear orders", "method": {"name": "r²SCAN+rVV10", "program": "The DFT code, and the DFT code for spin–orbit coupling, in r²SCAN's locally collinear form", "known_error": "On oxides and halides that come out as metals without a U in our tests, it told rightly whether a magnet has a net moment or is an antiferromagnet in 25 of 44, and gave moments to 32 of 38 that have no magnetic order. Its competing phases and elements may have used any of our builds. Put on one zero, their energies agreed within 0.13 meV per atom in nine of ten, but about one magnetic run in fifty ended in another state."}, "notes": ["The moments are spins alone, and a site's is that within a sphere whose radius is about 0.4 of its atom's shortest bond. That holds only a third to three quarters of a 4d or 5d ion's spin.", "The values with spin–orbit coupling rest on a further run, with no atom moved and the spins started along c. All the others leave it out.", "Without a U, r²SCAN+rVV10 can turn an insulating oxide or halide with moments into a metal.", "The magnetic orders were compared without spin–orbit coupling, which is strong on Ir, and can change which is lowest.", "r²SCAN+rVV10 can give a metal moments that are too large, or that the real one lacks, and can choose the wrong order."], "caution": "Some of these results are doubtful; see the notes after them.", "values": {"magnetic_order": "ferromagnetic", "kind_of_order_is_decided_in_this_method": true, "net_moment_μB_per_formula_unit": 1.0, "magnetisation_T": 0.041, "site_moments_μB": {"Ir": 0.45, "I": 0.09}, "spin_polarisation_at_fermi_level_percent": -99, "whole_band_gap_of_the_insulating_spin_eV": 1.64, "with_spin_orbit": {"sizes_of_spin_moments_μB": {"Ir": 0.22}, "net_spin_moment_μB_per_formula_unit": 0.58}, "without_it_on_the_same_k_points": {"sizes_of_spin_moments_μB": {"Ir": 0.45}, "net_spin_moment_μB_per_formula_unit": 1.0}, "list_of_orders": [{"order": "parallel spins", "energy_meV_per_magnetic_atom": 0}, {"order": "spins opposed in 1/4 of the Ir–Ir pairs at 7.22 Å", "energy_meV_per_magnetic_atom": 8.1}, {"order": "spins opposed in half of the Ir–Ir pairs at 7.22 Å", "energy_meV_per_magnetic_atom": 18.1}, {"order": "spins opposed in all of the Ir–Ir pairs at 7.22 Å (0.3 μB on Ir)", "energy_meV_per_magnetic_atom": 38}]}, "structure": {"cell": {"a": 7.862, "c": 9.224}, "sites": [["Cs", "4d", 0, 0.5, 0.25], ["Ir", "2a", 0, 0, 0], ["I", "4e", 0, 0, 0.2877], ["Cl", "8h", 0.2117, 0.2117, 0]], "relaxed_in": "r²SCAN+rVV10", "starting_structure": "a calculated one from the Alexandria database"}, "ground_state": {"method": "r²SCAN+rVV10", "program": "The DFT code, and the DFT code for spin–orbit coupling, in r²SCAN's locally collinear form", "energy_above_hull_meV_per_atom": 21}, "notes_on_the_results": {"notes": ["By their coarse meshes of k-points, the list's energies can be several meV off.", "The polarisation is averaged over about 0.1 eV, and is negative since it favours the minority spin.", "This is the lowest state found from ten collinear starts. The list's distances and energies, per Ir, are from rougher runs with fewer k-points, on the structure relaxed from parallel spins. With the two compared states relaxed and with the full k-points, the best other state of short period (spins opposed in half of the pairs at 7.22 Å) lies 15.1 meV per Ir higher. An order that turns over less often, as with two layers up and two down, or unevenly, as with one spin in four, lies closer to parallel spins, at +6.0 meV per Ir with the full k-points, but isn't counted as the best other state. The list leaves out the state without moments, which lies at +57.", "The Ir ions lie on a symmetry axis and, by a rough count from the net moment, may have their d level partly filled. Uniform strains that split it led to no clearly lower state, but no run started from a Jahn–Teller distortion that alternates from ion to ion. So r²SCAN+rVV10 could have missed a gap that needs such a distortion, or an order of the orbitals or charges.", "It is a half-metal, with its gap in the majority spin.", "Spin–orbit coupling takes the ground state's density of states at the Fermi level from 0.51 to 0.16 per eV per atom. So large a change may come from a sharp peak, and is then unreliable. The states vary steeply with energy near the Fermi level, so their average can be far from the density at that level itself.", "With spin–orbit coupling, Ir's spin density can point many ways within each atom, and r²SCAN has no unique form for that. The run with it takes the locally collinear form, which follows the spin's direction at each point. The gap and Ir's spin can depend strongly on that choice, and on the code. The projected form, which is the DFT code's default and takes only the spin along one axis, tends to give narrower gaps, and the multicollinear form wider ones. None is known to be the most accurate.", "The integral of the spin density's size, whatever its direction, is 1.03 μB per formula unit with the coupling and 1.06 without it."]}}